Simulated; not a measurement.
{"material": "amorphous SiO₂/largely crystalline HfO₂ with an oxide layer of 75% Ga and 25% C", "family": "dipole layers between amorphous silica and largely crystalline hafnia", "design": {"dopant": "C", "codopant": "Ga", "share": 75}, "added_cations_1e14_per_cm2": {"C": 1.81, "Ga": 5.44}, "method": "Learned potentials made this structure. NEP89 quenched the two films, and PET-MAD relaxed them, and then, with every mass set to 25 u, melted the middle of the stack at 5000 K, held it at 3200 K for 4.5 ps, cooled it to 1400 K in 9 ps and then to 100 K, and relaxed it. r²SCAN at 500 eV (PAW, Γ point, dipole correction) then relaxed it for up to 12 steps, towards 0.12 eV/Å. Atoms tagged 0 stayed where the potentials put them, and those tagged 2 moved as one body. The undoped stacks' and crystalline oxides' values were calculated beforehand in the DFT code, with the same PAW files. A threshold shift is the vacuum step of a blank, which is the same stack with a layer of HfO₂, less this stack's. In trials with C alone, no chain of bonds joined the silica to the hafnia in 12 of 16 cells. The shift of such a cell is that of two separate faces with the oxide between them, and not of a bonded gate stack. About half of the carbon was free CO₂.", "check_against_measurements": "This method missed its check: for six elements, differences between mean shifts were 0.32 V off, where 0.25 was allowed and predicting no change gives 0.44. That supports a large change's direction, and not its size. The other quantities are unchecked. No measured shift was compared for C. No measured shift was compared for Ga.", "limits": "There is no silicon channel, gate metal or fixed charge, and the layer was put at the interface by hand. The potentials have no explicit long-range electrostatics. PET-MAD's energies favour large dipoles more than r²SCAN's do, so it probably exaggerates differences between layers. The slab's free faces can set its gap. The melt's height is fixed by an assumed volume for each oxide, which the added thickness mostly repeats.", "note": "This is one small glass. Its step scatters from glass to glass by 0.6 to 1.2 V, depending on the layer, so only the mean of many is a prediction. A state's shares are as the DFT code divides it among the atoms, and another division would give other shares.", "zero_of_the_shifts": "The blank only adds HfO₂ to HfO₂, which should shift nothing, yet its vacuum step lies 0.26 ± 0.05 V from that of the stack with no layer, for an unknown cause. So the zero of these shifts is unsure by about that much, and those from the blank were mostly more negative than the measured ones.", "threshold_shift_of_all_cells_V": {"mean": 0.051, "standard_error": 0.082, "cells": 126, "mean_from_the_stack_with_no_layer": 0.314}, "r2SCAN": {"vacuum_step_hafnia_less_silica_eV": -1.945, "slab_gap_eV": 4.226, "highest_filled_state_shares": {"O": 0.94, "Si": 0.0, "Hf": 0.0, "Ga": 0.05, "C": 0.0}, "lowest_empty_state_shares": {"O": 0.41, "Si": 0.0, "Hf": 0.57, "Ga": 0.02, "C": 0.0}, "threshold_shift_V": 1.061, "largest_force_left_eV_per_angstrom": 0.101, "dopants": {"C": {"effective_coordination_number": 2.5, "oxygen_bond_angstrom": 1.221, "share_of_its_oxygens_on_Si": 0.0, "share_of_its_oxygens_on_Hf": 0.6}, "Ga": {"effective_coordination_number": 3.66, "oxygen_bond_angstrom": 1.838, "share_of_its_oxygens_on_Si": 0.12, "share_of_its_oxygens_on_Hf": 0.56}}, "Si_O_Si_bridges": 48, "oxygens_on_one_Si": 1, "O_O_bonds": 0}, "structure_from_the_learned_potentials": {"cell_angstrom": [10.5, 10.5, 29.0], "elements": "O Si O O O O Si O O O Si O O Si O O Si Si Si O O Si O O O Si Si O Si O O O Si O O Si Si O O Si O Si O Si O O O O Si Si O O Si O O Si O O Si O O O O O O O Si O O O Si O O O Hf O O O O O Hf O O Hf O O Hf O O O Hf O O O Hf O O O Hf O Hf O O O O O O O O O O O Hf O O Hf Hf Hf O O Hf O O Hf Hf Hf Hf Hf Hf Hf O O O Hf Hf Hf O O O O O O Hf O O O O O Ga O Ga O Ga Ga O O Ga O C C O O O Ga O", "tags": "010010001011001101110100101100110100100110001000000100100001011101101111112212221112112212212112212111222112122222112122222121222111111121111212111111111111111111111", "positions_angstrom": [[7.891, 5.193, 6.369], [9.354, 1.777, 10.428], [6.822, 0.282, 8.099], [1.609, 0.13, 8.05], [1.855, 1.546, 10.334], [0.536, 1.276, 5.928], [8.693, 3.921, 7.034], [8.406, 7.182, 8.071], [3.559, 8.794, 11.978], [0.491, 7.145, 7.963], [8.832, 4.665, 10.15], [7.826, 1.71, 9.912], [2.058, 3.404, 5.42], [9.74, 7.282, 9.009], [9.666, 6.094, 10.16], [7.173, 8.912, 9.901], [4.563, 2.6, 8.308], [2.376, 7.874, 11.399], [3.268, 5.034, 11.484], [7.303, 4.934, 10.641], [5.439, 8.671, 7.802], [10.037, 9.327, 11.185], [3.94, 5.146, 5.281], [1.858, 6.798, 5.69], [3.068, 5.141, 9.871], [4.308, 0.776, 5.979], [6.031, 5.903, 10.957], [0.962, 8.677, 11.687], [6.03, 9.64, 8.953], [7.02, 7.79, 5.896], [6.276, 9.664, 12.424], [3.945, 1.072, 11.931], [7.302, 1.797, 8.365], [9.901, 8.747, 9.676], [4.41, 7.724, 5.535], [0.564, 7.515, 6.367], [7.21, 8.614, 11.486], [9.622, 7.086, 5.739], [4.414, 2.258, 5.231], [3.178, 2.171, 11.054], [9.842, 0.467, 11.304], [1.221, 1.483, 8.852], [6.127, 2.892, 8.406], [3.434, 6.524, 6.017], [4.87, 5.161, 11.823], [3.928, 3.719, 7.353], [5.436, 10.142, 5.622], [4.317, 1.161, 7.571], [8.194, 6.815, 6.49], [3.628, 3.622, 5.764], [8.135, 2.38, 7.081], [2.457, 6.353, 12.069], [0.884, 2.815, 6.349], [3.536, 6.479, 7.626], [10.133, 1.548, 9.036], [1.424, 10.497, 6.428], [8.848, 4.271, 8.594], [2.868, 0.084, 5.691], [5.616, 8.594, 6.186], [9.499, 3.357, 10.94], [0.703, 9.109, 6.109], [6.634, 7.146, 11.802], [2.805, 3.528, 11.907], [4.997, 10.051, 10.187], [10.112, 3.799, 6.26], [4.083, 2.625, 9.814], [3.671, 6.49, 9.197], [1.507, 2.741, 7.865], [5.254, 6.508, 9.646], [8.748, 8.734, 12.015], [4.604, 10.059, 11.936], [2.756, 7.692, 9.821], [1.278, 0.316, 14.121], [6.538, 6.664, 20.13], [10.112, 0.645, 22.24], [8.364, 10.028, 21.953], [1.446, 3.742, 18.049], [6.612, 9.706, 23.765], [8.363, 7.305, 21.761], [8.36, 2.055, 21.754], [8.063, 6.966, 16.451], [4.372, 6.462, 17.995], [5.161, 1.29, 17.889], [4.861, 8.559, 23.342], [8.479, 0.77, 18.109], [3.362, 10.277, 16.304], [1.361, 8.561, 23.346], [1.36, 4.782, 21.956], [8.554, 0.362, 14.082], [4.861, 10.03, 21.95], [8.361, 3.306, 23.34], [1.395, 0.928, 18.177], [8.362, 4.78, 21.953], [7.683, 8.405, 17.985], [8.386, 7.266, 19.636], [3.113, 2.014, 23.709], [3.116, 7.265, 23.718], [8.37, 5.847, 18.266], [6.612, 5.894, 22.244], [3.228, 0.956, 19.968], [10.256, 10.249, 18.327], [10.167, 0.917, 20.114], [4.859, 4.781, 21.954], [6.608, 7.266, 23.713], [6.61, 2.014, 23.707], [10.007, 8.655, 19.556], [7.526, 7.978, 14.903], [4.858, 7.306, 21.758], [3.046, 6.167, 20.157], [4.859, 2.055, 21.753], [10.108, 2.013, 23.712], [1.361, 10.03, 21.953], [3.111, 0.645, 22.238], [1.358, 7.308, 21.763], [2.359, 4.646, 15.41], [8.289, 2.168, 19.684], [8.363, 8.558, 23.344], [10.276, 4.99, 18.19], [3.11, 9.707, 23.766], [1.358, 2.058, 21.756], [4.86, 3.306, 23.339], [10.113, 9.705, 23.769], [10.109, 7.263, 23.722], [1.344, 7.573, 19.65], [10.111, 5.896, 22.247], [1.366, 2.373, 19.599], [1.36, 3.308, 23.342], [6.613, 0.643, 22.238], [3.11, 5.896, 22.246], [6.643, 10.302, 17.997], [10.169, 6.129, 20.068], [10.004, 6.756, 16.456], [6.346, 10.334, 15.934], [3.095, 4.968, 18.466], [4.716, 7.475, 19.594], [4.909, 2.43, 19.642], [6.61, 4.454, 23.767], [6.657, 0.702, 20.023], [3.0, 8.718, 19.862], [4.836, 2.347, 15.108], [9.92, 3.407, 19.478], [10.111, 4.453, 23.769], [3.153, 10.154, 18.346], [3.109, 4.454, 23.769], [7.317, 3.009, 16.773], [5.059, 9.215, 18.572], [6.706, 3.308, 19.736], [9.298, 3.928, 16.647], [5.452, 2.88, 16.658], [1.424, 6.257, 18.117], [2.592, 9.638, 14.598], [4.635, 3.772, 17.965], [0.806, 8.046, 16.329], [10.159, 0.04, 14.713], [1.473, 8.874, 17.932], [7.509, 5.034, 15.856], [7.256, 9.677, 14.407], [1.917, 8.009, 14.963], [1.484, 4.28, 14.735], [8.044, 4.004, 16.414], [3.13, 3.495, 19.954], [0.6, 3.922, 14.084], [10.097, 9.616, 16.333], [4.727, 0.575, 15.304], [4.275, 10.063, 13.833]]}, "structure_after_r2SCAN": {"cell_angstrom": [10.5, 10.5, 29.0], "elements": "O Si O O O O Si O O O Si O O Si O O Si Si Si O O Si O O O Si Si O Si O O O Si O O Si Si O O Si O Si O Si O O O O Si Si O O Si O O Si O O Si O O O O O O O Si O O O Si O O O Hf O O O O O Hf O O Hf O O Hf O O O Hf O O O Hf O O O Hf O Hf O O O O O O O O O O O Hf O O Hf Hf Hf O O Hf O O Hf Hf Hf Hf Hf Hf Hf O O O Hf Hf Hf O O O O O O Hf O O O O O Ga O Ga O Ga Ga O O Ga O C C O O O Ga O", "tags": "010010001011001101110100101100110100100110001000000100100001011101101111112212221112112212212112212111222112122222112122222121222111111121111212111111111111111111111", "positions_angstrom": [[7.891, 5.193, 6.369], [9.355, 1.795, 10.414], [6.822, 0.282, 8.099], [1.609, 0.13, 8.05], [1.842, 1.59, 10.336], [0.536, 1.276, 5.928], [8.693, 3.921, 7.034], [8.406, 7.182, 8.071], [3.549, 8.921, 11.984], [0.491, 7.145, 7.963], [8.834, 4.681, 10.144], [7.825, 1.716, 9.914], [2.058, 3.404, 5.42], [9.74, 7.282, 9.009], [9.681, 6.103, 10.16], [7.169, 8.906, 9.887], [4.563, 2.6, 8.308], [2.413, 7.947, 11.392], [3.28, 5.098, 11.485], [7.318, 4.988, 10.655], [5.439, 8.671, 7.802], [10.056, 9.344, 11.145], [3.94, 5.146, 5.281], [1.858, 6.798, 5.69], [3.057, 5.211, 9.883], [4.308, 0.776, 5.979], [6.043, 5.952, 10.965], [0.97, 8.694, 11.652], [6.03, 9.64, 8.953], [7.02, 7.79, 5.896], [6.339, 9.832, 12.3], [3.996, 1.19, 11.846], [7.302, 1.797, 8.365], [9.89, 8.76, 9.648], [4.41, 7.724, 5.535], [0.564, 7.515, 6.367], [7.23, 8.658, 11.475], [9.622, 7.086, 5.739], [4.414, 2.258, 5.231], [3.149, 2.263, 11.029], [9.874, 0.479, 11.268], [1.221, 1.483, 8.852], [6.127, 2.892, 8.406], [3.434, 6.524, 6.017], [4.883, 5.199, 11.826], [3.928, 3.719, 7.353], [5.436, 10.142, 5.622], [4.317, 1.161, 7.571], [8.194, 6.815, 6.49], [3.628, 3.622, 5.764], [8.135, 2.38, 7.081], [2.516, 6.439, 12.087], [0.884, 2.815, 6.349], [3.536, 6.479, 7.626], [10.129, 1.561, 9.021], [1.424, 10.497, 6.428], [8.848, 4.271, 8.594], [2.868, 0.084, 5.691], [5.616, 8.594, 6.186], [9.494, 3.371, 10.936], [0.703, 9.109, 6.109], [6.608, 7.215, 11.821], [2.78, 3.605, 11.901], [4.982, 10.083, 10.147], [10.112, 3.799, 6.26], [4.045, 2.72, 9.791], [3.688, 6.534, 9.191], [1.507, 2.741, 7.865], [5.27, 6.532, 9.644], [8.77, 8.771, 11.993], [4.629, 10.17, 11.864], [2.811, 7.76, 9.822], [1.357, 0.532, 13.748], [6.562, 7.3, 19.78], [10.14, 1.312, 21.862], [8.393, 10.695, 21.575], [1.451, 4.411, 17.65], [6.641, 10.373, 23.387], [8.391, 7.972, 21.383], [8.388, 2.722, 21.376], [7.992, 7.489, 16.157], [4.45, 7.108, 17.62], [5.13, 1.878, 17.532], [4.89, 9.226, 22.964], [8.519, 1.375, 17.743], [3.354, 10.78, 15.994], [1.389, 9.228, 22.968], [1.389, 5.449, 21.578], [8.61, 0.81, 13.769], [4.889, 10.696, 21.572], [8.389, 3.973, 22.962], [1.427, 1.577, 17.808], [8.39, 5.447, 21.575], [7.681, 9.014, 17.653], [8.409, 7.898, 19.275], [3.141, 2.68, 23.331], [3.144, 7.932, 23.34], [8.345, 6.423, 17.978], [6.64, 6.561, 21.866], [3.253, 1.618, 19.625], [10.297, 10.873, 17.954], [10.199, 1.557, 19.741], [4.888, 5.448, 21.576], [6.636, 7.933, 23.335], [6.639, 2.681, 23.329], [10.029, 9.29, 19.19], [7.483, 8.513, 14.641], [4.886, 7.973, 21.38], [3.057, 6.808, 19.748], [4.888, 2.722, 21.375], [10.136, 2.679, 23.334], [1.389, 10.697, 21.575], [3.139, 1.312, 21.86], [1.386, 7.975, 21.385], [3.04, 5.523, 15.554], [8.333, 2.799, 19.3], [8.391, 9.225, 22.966], [10.271, 5.63, 17.804], [3.138, 10.374, 23.388], [1.386, 2.724, 21.378], [4.888, 3.973, 22.961], [10.141, 10.372, 23.391], [10.137, 7.93, 23.344], [1.382, 8.212, 19.292], [10.139, 6.563, 21.869], [1.392, 3.032, 19.211], [1.388, 3.975, 22.964], [6.642, 1.31, 21.86], [3.138, 6.563, 21.868], [6.676, 10.923, 17.645], [10.225, 6.771, 19.68], [9.935, 7.254, 16.141], [6.376, 10.967, 15.606], [3.147, 5.624, 18.012], [4.749, 8.109, 19.231], [4.937, 3.079, 19.256], [6.639, 5.121, 23.389], [6.691, 1.346, 19.647], [3.039, 9.36, 19.535], [4.678, 2.839, 14.742], [9.958, 4.043, 19.124], [10.139, 5.12, 23.391], [3.194, 10.784, 18.031], [3.138, 5.121, 23.391], [7.265, 3.478, 16.313], [5.098, 9.843, 18.244], [6.745, 3.933, 19.337], [9.22, 4.468, 16.376], [5.402, 3.419, 16.24], [1.433, 6.95, 17.666], [2.669, 9.914, 14.372], [4.685, 4.386, 17.562], [0.834, 8.472, 16.135], [10.218, 0.4, 14.338], [1.509, 9.522, 17.628], [7.431, 5.569, 15.576], [7.244, 10.2, 14.112], [2.003, 8.311, 14.818], [2.12, 5.156, 14.926], [7.979, 4.521, 16.082], [3.158, 4.156, 19.525], [1.213, 4.791, 14.323], [10.136, 10.078, 16.006], [4.695, 1.068, 14.979], [4.406, 10.271, 13.694]]}, "run_times": ["melt and quench of 2 cells with the learned potential PET-MAD, 64 runs (165 atoms): 2,053 to 5,381 s each on 4 vCPUs (AMD EPYC, Intel Xeon).", "r²SCAN relaxation, 126 runs (165 atoms): 139 to 1,157 s each on 16 vCPUs (AMD EPYC, Intel Xeon).", "HSE06 single point, 4 runs (165 atoms): 400 to 751 s each on 16 vCPUs (AMD EPYC, Intel Xeon)."]}